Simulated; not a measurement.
{"formula": "Pd4Sn3", "space_group": "I4/mmm", "property": "orbital make-up of the electronic states", "method": {"name": "r²SCAN, with Löwdin's projections of the states", "program": "our DFT code", "known_error": "In our tests on 61 crystals, our DFT code and VASP agreed within 0.05 eV on a centre and 1 point on a share nine times in ten, but another choice of orbitals often changes a share by 10 to 60% of itself, and typically moves a centre by 0.1 eV, or by 0.3 for an early metal's d and 0.7 for a metal's p."}, "notes": ["Our DFT code projects the states on free atoms' orbitals, made orthogonal by Löwdin's method, and our own script averages over energy, so counts and shares are approximate.", "A shell's centre is the mean energy of the middle 80% of its filled states, over all its element's atoms, and its marks are the means around their 10% and 90% points. Its count includes its share of the bonds, so a formally empty shell has one too.", "Energies are from the Fermi level, and states are counted down to −12 eV, or −17 for Sn 5s and Sn 5p. A shell may have gaps between its marks, so its centre is a mean and needn't be a level. Weight in a distant band can pull a mark far out, and the centre too.", "Densities of states are of both spins, and are converged to about 5%, except beside narrow peaks and in dips. Those at the Fermi level are averaged over about 0.1 eV, so beside a steep edge they take in its tail.", "The rest of the states lies in shells that aren't named, such as most elements' outer s, or in no orbital, as between the atoms. Most metals' empty p shells aren't projected on, so their neighbours' counts and shares take in part of that weight.", "These states are calculated without spin–orbit coupling, which would split Sn 5p."], "structure": {"cell": {"a": 3.485, "c": 20.645}, "sites": [["Pd", "4e", 0, 0, 0.2891], ["Pd", "4e", 0, 0, 0.4304], ["Sn", "2a", 0, 0, 0], ["Sn", "4e", 0, 0, 0.1537]], "relaxed_in": "r²SCAN", "starting_structure": "a calculated one from the Alexandria database"}, "values": {"filled_shells": {"Pd 4d": {"electrons_per_atom": 9.4, "centre_eV": -3.3, "lower_mark_eV": -5.0, "upper_mark_eV": -1.8}, "Sn 5s": {"electrons_per_atom": 1.4, "centre_eV": -7.71, "lower_mark_eV": -10.1, "upper_mark_eV": -1.2}, "Sn 5p": {"electrons_per_atom": 2.5, "centre_eV": -4.04, "lower_mark_eV": -7.4, "upper_mark_eV": -0.9}}, "states_at_the_fermi_level_per_eV_per_atom": 0.34, "mean_states_per_eV_per_atom_in_ranges_from_the_fermi_level": {"−1.5 to 0 eV": 0.42, "−0.3 to 0 eV": 0.31, "0 to 0.3 eV": 0.37, "0 to 1.5 eV": 0.38}, "shares_at_the_fermi_level_percent": {"Sn 5p": 37, "Pd 4d": 37, "Sn 5s": 15, "the rest": 11}, "states_at_the_fermi_level_per_eV_per_atom_of_its_element": {"Pd 4d": 0.22, "Sn 5s": 0.12, "Sn 5p": 0.3}}, "ground_state": {"method": "r²SCAN", "program": "our DFT code", "energy_above_hull_meV_per_atom": 124, "magnetic_order": "none"}, "notes_on_the_results": {"notes": ["Within 1.5 eV of the Fermi level the density of states, per eV and atom and averaged over about 0.1 eV, is highest (0.77) at the lower end of that range. Within 1.5 eV of the Fermi level it is lowest (0.30) at −0.30 eV."]}, "run_times": {"this_property": ["Our DFT code, r²SCAN single point with density of states (7 atoms, 10×10×10 k-mesh, 19×19×19 k-mesh for the density of states): 44 s on 16 vCPUs (Intel Xeon)."]}}